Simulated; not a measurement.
{"formula": "NaLiY2F8", "space_group": "Cmcm", "property": "dielectric response", "method": {"name": "r²SCAN perturbation theory, at 0 K", "program": "dft", "known_error": "In our tests against measurements, in r²SCAN, electronic permittivities of main-group and closed-shell compounds were typically 4% too high (65 crystals)."}, "notes": ["The indices and the reflectance, at normal incidence, hold well below the gap and above the vibrations, and the polarisability is by Clausius and Mossotti's relation. A single permittivity is a mean over directions, and the single index and the reflectance follow from the mean electronic permittivity. The principal indices are listed lowest first, and the birefringence is their spread.", "Tensors have x along a and y in the plane of a and b, and a Born tensor is that of the atom at its site's listed position, with a row for each direction of the field. An element's sites are numbered in the structure's order.", "The listed frequencies are harmonic, at Γ and transverse, with each degenerate set given once, and a negative one is imaginary. Stability away from Γ wasn't calculated.", "The remaining notes are on the crystal's structure and ground state.", "The gap of a halide in r²SCAN is typically 25 to 35% too narrow, by our tests."], "caution": "Some of these results are doubtful; see the notes after them.", "structure": {"cell": {"a": 10.447, "b": 8.275, "c": 7.017}, "sites": [["Na", "4c", 0, 0.3388, 0.25], ["Li", "4a", 0, 0, 0], ["Y", "8g", 0.1864, 0.7358, 0.25], ["F", "4c", 0, 0.6067, 0.25], ["F", "4c", 0, 0.913, 0.25], ["F", "8g", 0.2175, 0.4712, 0.25], ["F", "16h", 0.1371, 0.1996, 0.0514]], "relaxed_in": "r²SCAN", "starting_structure": "a measured one from the Crystallography Open Database"}, "values": {"static_permittivity": null, "electronic_permittivity": 2.21, "ionic_permittivity": null, "refractive_index": 1.49, "principal_refractive_indices": [1.484, 1.486, 1.487], "birefringence": 0.002, "reflectance_below_the_gap": 0.038, "electronic_polarisability_Å3_per_formula_unit": 10.4, "static_permittivity_tensor": null, "electronic_permittivity_tensor": [[2.21, 0, 0], [0, 2.2, 0], [0, 0, 2.21]], "born_charges_e": [{"site": "Na", "mean": 1.09, "tensor": [[1.18, 0, 0], [0, 1.05, 0], [0, 0, 1.03]]}, {"site": "Li", "mean": 1.11, "tensor": [[1.12, 0, 0], [0, 1.17, -0.11], [0, -0.09, 1.03]]}, {"site": "Y", "mean": 3.59, "tensor": [[3.55, 0.04, 0], [0.09, 3.61, 0], [0, 0, 3.61]]}, {"site": "F1", "mean": -1.17, "tensor": [[-1.79, 0, 0], [0, -1.04, 0], [0, 0, -0.69]]}, {"site": "F2", "mean": -1.13, "tensor": [[-1.37, 0, 0], [0, -1.06, 0], [0, 0, -0.95]]}, {"site": "F3", "mean": -1.23, "tensor": [[-0.9, 0.38, 0], [0.42, -2.03, 0], [0, 0, -0.75]]}, {"site": "F4", "mean": -1.15, "tensor": [[-1.11, -0.11, -0.14], [-0.1, -0.82, 0.03], [-0.15, 0.07, -1.53]]}], "infrared_active_frequencies_cm-1": [-18, 66, 91, 114, 145, 156, 164, 179, 180, 181, 209, 213, 227, 237, 253, 254, 281, 294, 329, 351, 355, 370, 379, 394, 405, 418, 441, 501, 527, 555], "permittivity_that_each_adds": null, "other_optical_frequencies_cm-1": [43, 47, 86, 100, 108, 109, 134, 142, 147, 150, 163, 179, 191, 193, 203, 216, 219, 223, 236, 240, 255, 258, 275, 290, 306, 309, 312, 318, 329, 338, 343, 351, 382, 392, 395, 406, 407, 437, 531], "highest_polar_longitudinal_frequency_cm-1": 585}, "ground_state": {"method": "r²SCAN", "program": "dft", "energy_above_hull_meV_per_atom": 15, "magnetic_order": "none"}, "notes_on_the_results": {"notes": ["The static permittivity is too unsure to count as a result. A polar vibration, at 18i cm⁻¹, is too near zero to tell whether the crystal would distort, since for such a vibration a real frequency under 31 cm⁻¹ can't be told from an imaginary one. From the electrons and the real vibrations alone, the static permittivity would be 14.5 along a, 13.5 along b and 10.6 along c, with a mean of 12.9.", "The lowest optical vibration's kinetic energy is 91% F, and the highest one's 82% Li and 16% F.", "By site, the lowest vibration's kinetic energy is 57% F1, 21% F3 and 13% F4.", "The structure's symmetry forbids piezoelectricity."]}, "run_times": {"this_property": ["r²SCAN DFPT Γ-point phonons, permittivity and Born charges with their ground state (24 atoms, 36 k-points, further k-points of its own for the field's response): 57 s on 16 vCPUs (Intel Xeon)."]}}